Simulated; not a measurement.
{"formula": "Mg7Si2O8(OH)6", "space_group": "P6_3", "property": "effective masses", "method": {"name": "r²SCAN without spin–orbit coupling or phonons, as the bare bands' conductivity masses, averaged over each edge's carriers at 300 K", "program": "The DFT code and BoltzTraP2 26.3.1", "known_error": "We have no test on bands as narrow as its holes', whose masses depend strongly on the functional, and whose real carriers often hop as small polarons, while in our tests the electrons' masses of 12 semiconductors were 8% off HSE06's."}, "notes": ["A carrier's mass is the harmonic mean over directions.", "The distance to the next band is the least at one k-point, among the states within 0.1 eV of the edge.", "Values are capped at 50 mₑ. A heavier mass is only rough, and the interpolation's noise can make it far too light.", "The remaining notes are on the crystal's structure and ground state.", "The measured crystal that matches it was made under high pressure, and may be only metastable at normal pressure.", "The gap in r²SCAN is typically 20 to 30% too narrow, by our tests."], "structure": {"cell": {"a": 7.841, "c": 9.557}, "sites": [["Mg", "2b", "1/3", "2/3", 0], ["Mg", "6c", 0.0207, 0.2442, 0.9896], ["Mg", "6c", 0.0833, 0.4555, 0.7174], ["H", "6c", 0.0271, 0.6772, 0.8651], ["H", "6c", 0.1665, 0.4567, 0.1963], ["Si", "2a", 0, 0, 0.2004], ["Si", "2b", "1/3", "2/3", 0.4284], ["O", "2a", 0, 0, 0.37], ["O", "2b", "1/3", "2/3", 0.6023], ["O", "6c", 0.0277, 0.2011, 0.6256], ["O", "6c", 0.0984, 0.476, 0.118], ["O", "6c", 0.16, 0.708, 0.3696], ["O", "6c", 0.1684, 0.7309, 0.8625]], "relaxed_in": "r²SCAN", "starting_structure": "a measured one from the Crystallography Open Database"}, "values": {"electron_mass_mₑ": 0.43, "electron_density_of_states_mass_mₑ": 0.43, "effective_density_of_conduction_states_at_300_K_per_cm3": 7e+18, "conduction_bottom_at": "Γ", "distance_to_the_next_conduction_band_eV": 1.65, "hole_mass_mₑ": 17, "hole_masses_by_direction_mₑ": {"in the ab plane": 12, "along c": "over 50"}, "hole_density_of_states_mass_mₑ": 21, "effective_density_of_valence_states_at_300_K_per_cm3": 2.4e+21, "valence_top_at": "M", "distance_to_the_next_valence_band_eV": 0.0}, "ground_state": {"method": "r²SCAN", "program": "dft", "energy_above_hull_meV_per_atom": 0, "magnetic_order": "none"}, "notes_on_the_results": {"notes": ["Holes, whose edge lies at M: 11.9 mₑ in the ab plane and 110 along c, with a harmonic mean of 16.9. Their density-of-states mass, with all bands and valleys, is 21.2 mₑ. At the edge's own wavevector, the next band lies 0.04 eV lower. Among the states within 0.1 eV of the edge, that vertical distance falls to zero."]}, "run_times": {"this_property": ["r²SCAN single point with band energies, 5 runs (58 atoms, 3×3×3 k-mesh): from 20 s (bands at 18 k-points) to 3.5 min (bands at 320 k-points) on 16 vCPUs (AMD EPYC), summing to 8.4 min.", "BoltzTraP2, band interpolation and Boltzmann transport (58 atoms, 13 bands, 72 irreducible k-points): 6 s on 4 vCPUs (AMD EPYC).", "Together these used 2.2 vCPU-hours."]}}